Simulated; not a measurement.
{"formula": "Ag2CrO4", "space_group": "Fd-3m", "property": "electric field gradients and quadrupole couplings", "method": {"name": "r²SCAN", "program": "dft", "known_error": "In our tests on 74 crystals, 83 quadrupole couplings of various elements lay typically 10% from the measured ones, and within 25% four times in five, though small ones can be far off."}, "notes": ["The gradients are for atoms at rest. Vzz is the tensor's principal value of largest size. A coupling is the size of eQVzz/h, for the isotope's tabulated quadrupole moment Q (Stone, IAEA, INDC(NDS)-0833, 2021).", "The remaining notes are on the crystal's structure and ground state.", "The gap in r²SCAN is typically 20 to 30% too narrow, by our tests."], "structure": {"origin_choice": 2, "cell": {"a": 8.991}, "sites": [["Ag", "16c", 0, 0, 0], ["Cr", "8b", 0.375, 0.375, 0.375], ["O", "32e", 0.2686, 0.2686, 0.2686]], "relaxed_in": "r²SCAN", "starting_structure": "a guess, made by putting other elements into another crystal's structure, and relaxing or resizing it with learned potentials"}, "values": {"sites": {"Ag": {"Vzz_1e21_V_per_m2": 5.4, "asymmetry": 0.0}, "Cr": {"Vzz_1e21_V_per_m2": 0.0}, "O": {"Vzz_1e21_V_per_m2": 4.68, "asymmetry": 0.0, "Vzz_axis": "along ⟨111⟩ (towards a neighbouring Cr)", "isotope": "17O", "quadrupole_coupling_size_MHz": 2.9, "highest_NQR_line_MHz": 0.869}}}, "ground_state": {"method": "r²SCAN", "program": "dft", "energy_above_hull_meV_per_atom": 0, "magnetic_order": "none"}, "notes_on_the_results": {"notes": ["Among the atoms of O, Vzz lies along 4 different directions.", "By Löwdin's projections, O's p orbital along the axis of Vzz holds 1.52 electrons, and the two across it 1.65 each on average. These counts move charge from anions to cations, so they compare only between sites with like neighbours, and to about 0.03 electron. In our tests an imbalance of under 0.2 electron followed the gradient poorly."]}, "run_times": {"this_property": ["r²SCAN single point with electric field gradients (14 atoms, 6×6×6 k-mesh): 9 s on 4 vCPUs (AMD EPYC).", "r²SCAN single point (14 atoms, 6×6×6 k-mesh): 8 s on 4 vCPUs (AMD EPYC).", "Together these used 68 vCPU-seconds."]}}